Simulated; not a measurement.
{"formula": "Cr3CoP4", "space_group": "Pm", "property": "magnetic moments under pressure", "method": {"name": "r²SCAN, from cells of slightly less and more volume with the shape and atoms relaxed, at 0 K", "program": "dft", "known_error": "In our tests of r²SCAN on three strongly magnetic metals, the net moment's fall with pressure was within 12% of the measured one in two of them, but three times too small in YFe₂, and in 29 crystals whose d ln m/d ln V was 1 or more, another meta-GGA found no magnetic order in half, and typically differed by a factor of two in the rest."}, "notes": ["r²SCAN can give V, Cr or Mn moments that are too large, or that the real metal lacks, and may then make it far too soft. In one test, on ten metals in which a third or more of the atoms were of those elements and had at least 1 μB, three bulk moduli were 24 to 43% below the measured ones, and the rest within 18%.", "The remaining notes are on the crystal's structure and ground state.", "r²SCAN puts the magnetic metals Cr, Fe and Co too low in energy beside many of their compounds, so one that has been made can seem unstable, most of all where that element is among its competing phases.", "r²SCAN can give a metal moments that are too large, or that the real one lacks, and can choose the wrong order."], "caution": "The crystal's structure or ground state is in some doubt; see the notes after the results.", "structure": {"cell": {"a": 5.224, "b": 3.419, "c": 5.882, "beta": 90.32}, "sites": [["Cr", "1a", 0, 0, 0], ["Cr", "1a", 0.4988, 0, 0.9168], ["Cr", "1b", 0.0169, 0.5, 0.4073], ["Co", "1b", 0.5148, 0.5, 0.4956], ["P", "1a", 0.3215, 0, 0.2916], ["P", "1a", 0.7976, 0, 0.6227], ["P", "1b", 0.2005, 0.5, 0.7791], ["P", "1b", 0.6999, 0.5, 0.1328]], "relaxed_in": "r²SCAN", "starting_structure": "a calculated one from the Open Quantum Materials Database"}, "values": {"log_moment_slope_with_log_volume": 1.8, "hydrostatic_bulk_modulus_GPa": 95.2}, "ground_state": {"method": "r²SCAN", "program": "dft", "energy_above_hull_meV_per_atom": 54, "magnetic_order": "ferrimagnetic", "kind_of_order_is_decided_in_this_method": false}, "notes_on_the_results": {"notes": ["With 2% less and more volume (steps of 0.02 in ln V), and the shape and atoms relaxed, in the same magnetic order, the pressure changes by +2.02 and −1.79 GPa, which is a bulk modulus of 95.2 GPa. Each 1% of volume changes a by 0.27%, b by 0.48% and c by 0.25%, and the angles too.", "The integral of the spin density's size, which is 1.07 μB per atom, changes by −3.63% when squeezed and by +3.58% when stretched, so d ln m/d ln V is 1.80. The net moment changes by −0.025 and +0.024 μB per formula unit.", "The remaining notes are on the crystal's structure and ground state.", "The magnetic order is undecided, since the lowest states are too close to rank with confidence."]}, "run_times": {"this_property": ["r²SCAN relaxation in a fixed cell, 7 runs (8 atoms, 840 k-points, spin-polarised): from 25 s (2 steps) to 79 s (4 steps) on 16 vCPUs, summing to 5.7 min."]}}